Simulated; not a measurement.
{"formula": "CoRhZnSn", "space_group": "F-43m", "property": "Mössbauer parameters", "of": {"nucleus": "119Sn"}, "method": {"name": "r²SCAN", "program": "dft", "known_error": "In our tests its isomer shifts missed 27 measured ones by 0.12 mm/s on average, and its splittings were typically a quarter off, and too large for tin(II)."}, "notes": ["The parameters are for atoms at rest. Velocities are for the γ ray of 23.87 keV. The splitting has the sign of eQVzz, for the excited level's tabulated quadrupole moment Q of −132 mb (Stone, IAEA, INDC(NDS)-0833, 2021).", "The hyperfine field rests on the calculated magnetic order, leaves out its orbital and dipolar parts, and isn't given as a value. At Sb in Pd₂MnSb it was 15% too large (Phys. Rev. C 13, OSTI 7362589).", "The isomer shift is against CaSnO₃ or SnO₂, from the density at the nucleus by a straight line that is fitted to the measured shifts of 27 sites. How well it ranks similar crystals hasn't been tested.", "Spin–orbit coupling is left out, which can move the gradients at and beside Sn. In our tests it moved some heavy elements' by next to nothing, and Bi's in Bi₂Se₃ by over half.", "The gradients are those of the magnetic state, whose order, uneven filling of the orbitals or slight distortion can give a site a gradient or an asymmetry that the structure's symmetry forbids.", "The remaining notes are on the crystal's structure and ground state.", "r²SCAN puts the magnetic metals Cr, Fe and Co too low in energy beside many of their compounds, so one that has been made can seem unstable, most of all where that element is among its competing phases.", "r²SCAN can give a metal moments that are too large, or that the real one lacks, and can choose the wrong order."], "structure": {"cell": {"a": 6.13}, "sites": [["Co", "4a", 0, 0, 0], ["Rh", "4b", 0.5, 0.5, 0.5], ["Zn", "4c", 0.25, 0.25, 0.25], ["Sn", "4d", 0.75, 0.75, 0.75]], "relaxed_in": "r²SCAN", "starting_structure": "a calculated one from the Open Quantum Materials Database"}, "values": {"sites": {"Sn": {"isomer_shift_mm_per_s": 1.23, "quadrupole_splitting_mm_per_s": -0.01, "Vzz_1e21_V_per_m2": 0.136, "asymmetry": 0, "Vzz_axis": "along ⟨100⟩", "contact_hyperfine_field_T": null}}}, "ground_state": {"method": "r²SCAN", "program": "dft", "energy_above_hull_meV_per_atom": 93, "magnetic_order": "antiferromagnetic"}, "notes_on_the_results": {"notes": ["At Sn the calculation gives a contact hyperfine field of zero.", "By Löwdin's projections, Sn's valence shell holds 1.38 s and 3.23 p electrons, of which the p orbital along the axis of Vzz holds 1.07 electrons, and the two across it 1.08 each on average. These counts move charge from anions to cations, so they compare only between sites with like neighbours, and to about 0.03 electron. In our tests an imbalance of under 0.2 electron followed the gradient poorly. In a few test crystals an s electron was worth about +3.6 mm/s of shift, and a p electron −0.4.", "The structure's symmetry would allow no gradient at Sn, but the magnetic order, or a distortion too slight to be shown, breaks that symmetry."]}, "run_times": {"this_property": ["r²SCAN single point with electric field gradients, 2 runs (8 atoms, spin-polarised): 58 s (1,694 k-points) and 2.0 min (3,528 k-points) on 16 vCPUs (AMD EPYC).", "r²SCAN single point (8 atoms, 768 k-points, spin-polarised): 2.0 min on 4 vCPUs (AMD EPYC).", "Together these used 55 vCPU-minutes."]}}